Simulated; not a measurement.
{"formula": "MgSb2Se4", "space_group": "Cmc2_1", "property": "Bader charges", "method": {"name": "r²SCAN+rVV10, with Bader's analysis of the density", "program": "our DFT code", "known_error": "In our tests on over 100 crystals, our DFT code's and VASP's mean charges of an element differed by 0.01 e in the median, and by about 0.3 e at most, in perchlorates, where our DFT code's match a calculation with all the electrons."}, "notes": ["Sites are numbered by element in the order of the structure's list, and are given only where an element's atoms differ by 0.05 e or more.", "A Bader charge is not an oxidation state: in a salt it's usually smaller, and in an alloy it also counts how the atoms share the space.", "Our own script averages the atoms' charges, and gives any maximum of the density on a bond between two like atoms of a non-metal or metalloid to those atoms.", "The values leave out spin–orbit coupling.", "The remaining notes are on the crystal's structure and ground state.", "The gap in r²SCAN+rVV10 is typically 20 to 30% too narrow, by our tests."], "values": {"mean_charges_e": {"Mg": 1.67, "Sb": 1.03, "Se": -0.93}, "charges_of_unlike_sites_e": {"Se1": -0.84, "Se2": -0.86, "Se3": -1.02, "Se4": -1.0}, "mean_basin_volumes_Å3": {"Mg": 6.1, "Sb": 24.5, "Se": 33.3}}, "structure": {"cell": {"a": 3.965, "b": 13.313, "c": 14.28}, "sites": [["Mg", "4a", 0, 0.1221, 0], ["Sb", "4a", 0, 0.1754, 0.377], ["Sb", "4a", 0, 0.4173, 0.1305], ["Se", "4a", 0, 0.0476, 0.1749], ["Se", "4a", 0, 0.1968, 0.8242], ["Se", "4a", 0, 0.2452, 0.5477], ["Se", "4a", 0, 0.4857, 0.9593]], "relaxed_in": "r²SCAN+rVV10", "starting_structure": "a calculated one, made by putting other elements into a structure from the Materials Project or the Crystallography Open Database and relaxing it with the learned potential PET-OMat"}, "ground_state": {"method": "r²SCAN+rVV10", "program": "our DFT code", "energy_above_hull_meV_per_atom": 0, "magnetic_order": "none"}, "run_times": {"this_property": ["Our DFT code, r²SCAN+rVV10 single point with Bader charges (14 atoms, 180 k-points): 23 s on 16 vCPUs (AMD EPYC)."]}}